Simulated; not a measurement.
{"formula": "La3Pt6Zn2", "space_group": "Im-3m", "property": "electric field gradients and quadrupole couplings", "method": {"name": "r²SCAN", "program": "dft", "known_error": "These runs use's own PAW data, which differ from the ground state's."}, "notes": ["The gradients are for atoms at rest. Vzz is the tensor's principal value of largest size. A coupling is the size of eQVzz/h, for the isotope's tabulated quadrupole moment Q (Stone, IAEA, INDC(NDS)-0833, 2021).", "Spin–orbit coupling is left out, which can move the gradients at and beside Pt. In our tests it moved some heavy elements' by next to nothing, and Bi's in Bi₂Se₃ by over half.", "We haven't compared a gradient at Pt with measurement, so the known error doesn't cover it."], "caution": "Some of these results are doubtful; see the notes after them.", "structure": {"cell": {"a": 9.691}, "sites": [["La", "12e", 0.3031, 0, 0], ["Pt", "24h", 0, 0.3231, 0.3231], ["Zn", "8c", 0.25, 0.25, 0.25]], "relaxed_in": "r²SCAN", "starting_structure": "a guess, made by putting other elements into a known structure and scaling its cell"}, "values": {"sites": {"La": {"Vzz_1e21_V_per_m2": 16.2, "asymmetry": 0.0, "isotope": "139La", "quadrupole_coupling_size_MHz": 80.7, "highest_NQR_line_MHz": 17.3}, "Pt": {"Vzz_1e21_V_per_m2": 36.7, "asymmetry": 0.15, "Vzz_axis": "along ⟨110⟩"}, "Zn": {"Vzz_1e21_V_per_m2": 11.1, "asymmetry": 0.0, "isotope": "67Zn", "quadrupole_coupling_size_MHz": 32.7, "highest_NQR_line_MHz": 9.82}}}, "ground_state": {"method": "r²SCAN", "program": "dft", "energy_above_hull_meV_per_atom": 69, "magnetic_order": "none"}, "notes_on_the_results": {"notes": ["Among the atoms of Pt, Vzz lies along 6 different directions.", "By Löwdin's projections in the DFT code, Pt's d orbitals hold 9.07 electrons, and dxy + dx²−y² − (dxz + dyz)/2 − dz² is −0.06, with z along the axis of Vzz. These counts move charge from anions to cations, so they compare only between sites with like neighbours, and to about 0.03 electron. A positive imbalance makes Vzz more positive, but uneven p orbitals, which aren't counted, often outweigh it.", "The gradient at Pt is what is left of large parts that cancel.", "At La and Zn, a coarser mesh of k-points may change the gradient by up to a quarter, or by 0.04 × 10²¹ V/m² where it is small."]}, "run_times": {"this_property": ["r²SCAN single point with electric field gradients (22 atoms, 8×8×8 k-mesh): 2.3 min on 4 vCPUs (Intel Xeon).", "r²SCAN single point with electric field gradients on a coarser k-mesh as a check (22 atoms, 6×6×6 k-mesh): 44 s on 4 vCPUs (Intel Xeon).", "r²SCAN single point (22 atoms, 6×6×6 k-mesh): 1.8 min on 4 vCPUs (Intel Xeon).", "Together these used 19 vCPU-minutes."]}}